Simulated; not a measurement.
{"formula": "Yb2Sn", "space_group": "P6_3/mmc", "property": "surface energy and work function", "of": {"face": "(1 1 -2 0)", "termination": "Yb2Sn, with Yb2Sn at 2.66 Å beneath it as cut"}, "method": {"name": "r²SCAN on a slab", "program": "dft", "known_error": "In our r²SCAN tests, work functions were 0.2 eV too low on average and up to 0.7 (37 faces of 16 crystals), and five elements' mean surface energies within 21% of measurement; compounds' are untested."}, "notes": ["The surface stress is rough: in our test on one face of a metal, it went from 0.8 to 1.9 N/m with the mesh and the thickness.", "The cut breaks 19.0 Yb–Sn (3.07 to 3.52 Å) and 12.7 Yb–Yb (3.52 Å) bonds per nm², for the two new faces together.", "The slab is bare and stoichiometric. A learned potential (PET-OMat) chose its cut and starting positions, from which r²SCAN relaxed it. A reconstruction may have been missed, and no other thickness was tried.", "The values leave out spin–orbit coupling.", "The remaining notes are on the crystal's structure and ground state.", "r²SCAN binds trivalent Yb too weakly, by about 0.6 eV for each Yb atom beyond its usual error, and divalent YbCl₂ by 0.4, in our tests against measurement. It also puts Yb's filled 4f levels too high, which narrows the gap of a compound of divalent Yb or closes it."], "caution": "The crystal's structure or ground state is in some doubt; see the notes after the results.", "structure": {"cell": {"a": 5.323, "c": 6.847}, "sites": [["Yb", "2a", 0, 0, 0], ["Yb", "2c", "1/3", "2/3", 0.25], ["Sn", "2d", "1/3", "2/3", 0.75]], "relaxed_in": "r²SCAN", "starting_structure": "a measured one from the Crystallography Open Database", "slab": {"atoms": 30, "thickness_A": 13.3, "surface_cell": {"a": 6.85, "b": 9.22, "gamma": 90.0}}}, "values": {"surface_energy_J_per_m2": 0.87, "work_function_eV": 3.2, "tensile_surface_stress_averaged_over_directions_N_per_m": 1.0, "outer_atoms_move_out_from_slab_middle_A": {"Yb": {"least": -0.19, "greatest": 0.29}, "Sn": 0.0}}, "ground_state": {"method": "r²SCAN", "program": "dft", "energy_above_hull_meV_per_atom": 0, "magnetic_order": "none"}, "notes_on_the_results": {"notes": ["The remaining notes are on the crystal's structure and ground state.", "One compound that might be among its lowest competing phases, Yb₅Sn₃ (from the Materials Project, space group P6_3/mcm, with 16 atoms in its primitive cell), went uncalculated, so the energy above the hull may be too low.", "Learned potentials relaxed some other structures of this formula and put them higher, and DFT didn't calculate them, so one may still be lower.", "Spin–orbit coupling takes the ground state's density of states at the Fermi level from 0.73 to 7.49 per eV per atom. So large a change may come from a sharp peak, and is then unreliable."]}, "run_times": {"this_property": ["The learned potential PET-OMat, first guess at the structure, which DFT may not use (6 atoms): 16 s on 4 vCPUs (AMD EPYC).", "The learned potential PET-OMat, screening and relaxations of candidate slabs, 3 runs (at most 112 atoms): from 18 s (1 face) to 2.0 min (13 faces) on 16 vCPUs, summing to 3.0 min.", "r²SCAN relaxation in a fixed cell, 5 runs (cell with vacuum): from 9 s (12 atoms, 49 k-points, 5 steps) to 86 s (36 atoms, 24 k-points, 4 steps) on 16 vCPUs, summing to 3.3 min.", "r²SCAN single point, 6 runs: from 14 s (18 atoms, 88 k-points, cell with vacuum) to 54 s (36 atoms, 48 k-points, cell with vacuum) on 16 vCPUs, summing to 2.7 min.", "r²SCAN single point, 4 runs: from 23 s (6 atoms, 1,210 k-points) to 87 s (6 atoms, 1,200 k-points) on 4 vCPUs (Intel Xeon), summing to 4.2 min.", "Together these used 2.7 vCPU-hours.", "These runs were for 5 cuts of its faces together."]}}